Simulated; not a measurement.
{"formula": "Y2CoIn", "space_group": "P4/mmm", "property": "optical response and colour of a metal", "method": {"name": "r²SCAN", "program": "dft", "known_error": "In our tests on 21 metals, its reflectance near 633 nm missed the measured one by 4 percentage points in the median, but by 19 to 28 in copper, TiN and AuAl₂, and in an earlier test by 38 in VN."}, "notes": ["The spectrum is that of independent particles, without local fields or spin–orbit coupling. The free electrons' damping isn't calculated, but taken as 0.1 eV. The transitions between bands are smeared by 0.1 eV, and their lifetimes, which would smooth peaks and dips, are left out.", "A reflectance is a flat surface's at normal incidence, and the colour is that of its mirror reflection in daylight. They and ε are means over polarisations. The film is free-standing and has that mean ε, and the sunlight is AM1.5G. The sphere is far smaller than the wavelength, and a value for a range is a mean over photon energy. The dip is the lowest clear local minimum from 390 to 750 nm, and its place is only rough.", "These are the figures of the magnetic order that is given, and can change much with that order. The plasma energy and colour can be far off if the moments are false.", "The lowest plasmon is taken as the first energy at which ε₁ rises through zero with an ε₂ under 2, or under 5 if that zero is sharp. The strongest peak of energy loss can lie far higher. Over 8 eV ε₁ often grazes zero, so the plasmon can be many eV wide, and another zero could have counted. Its energy hasn't been tested against measurement.", "The remaining notes are on the crystal's structure and ground state.", "r²SCAN puts the magnetic metals Cr, Fe and Co too low in energy beside many of their compounds, so one that has been made can seem unstable, most of all where that element is among its competing phases.", "r²SCAN can give a metal moments that are too large, or that the real one lacks, and can choose the wrong order."], "structure": {"cell": {"a": 3.518, "c": 7.503}, "sites": [["Y", "2g", 0, 0, 0.2182], ["Co", "1c", 0.5, 0.5, 0], ["In", "1d", 0.5, 0.5, 0.5]], "relaxed_in": "r²SCAN", "starting_structure": "a calculated one from the Alexandria database"}, "values": {"unscreened_plasma_energy_of_free_electrons_eV": 3.91, "least_unscreened_plasma_energy_over_polarisations_eV": 2.96, "polarisation_of_plasmon_and_onset": "across c", "lowest_plasmon_eV": 12.53, "interband_onset_eV": null, "reflectance_percent": {"450 nm": 51, "550 nm": 47, "633 nm": 45, "650 nm": 46}, "permittivity_at_633_nm": {"ε1": 5.8, "ε2": 15}, "dip_in_reflectance": {"wavelength_nm": 610, "reflectance_percent": 44}, "interband_ε2": {"0.5 eV": 19, "0.75 eV": 18, "1 eV": 21, "1.25 eV": 18, "1.5 eV": 15, "2 eV": 15, "3 eV": 19, "5 eV": 7.0}, "colour_CIELAB": {"L*": 74, "a*": -1, "b*": -5, "C*": 5}, "sunlight_absorbed_by_an_opaque_piece_percent": 49, "daylight_through_a_10_nm_film_percent": 25, "width_of_hyperbolic_range_eV": 0.0, "absorption_of_a_small_sphere_in_water_um2_per_um3": {"400 to 700 nm": 12, "700 to 1350 nm": 6.5}, "mean_interband_ε2_from_800_to_2500_nm": 18}, "ground_state": {"method": "r²SCAN", "program": "dft", "energy_above_hull_meV_per_atom": 25, "magnetic_order": "ferromagnetic"}, "notes_on_the_results": {"notes": ["The free electrons' plasma energy is 3.91 eV (4.3 across c and 3.0 along c). The plasmon is given for light polarised across c, where the crystal conducts best. That polarisation's ε₁ first rises through zero at 1.30 eV, but with an ε₂ of 13 that is too damped to count as a plasmon. The lowest zero that is sharp, or has little loss, is the plasmon at 12.53 eV.", "Up to 8 eV, the mean ε₂ of the transitions between bands has local peaks of 21 at 1.0 eV, 18 at 1.7 eV and 21 at 2.5 eV. For light polarised across c, the ε₂ of the transitions between bands is already over 1 at 0.3 eV, the lowest energy that is looked at, so no onset is given. A clear window, in which it stays under 1 just above the plasmon, is looked for only where the plasmon lies under 5 eV.", "At 633 nm, depending on the polarisation, it reflects 42% across c and 49% along c, a contrast of 7 points.", "Between 0.5 and 5 eV, a small sphere of it in water absorbs with its most prominent peak at 1.36 eV, where its cross-section for each volume is 8.3 μm² per μm³ and ε is 1.9 + 12i for the polarisation that absorbs most. By 5 eV that cross-section has risen further, to 77. The sphere's plasmon needs ε₁ near −3.5 and a small ε₂.", "From 0.48 eV to 1.30 eV, ε₁ is negative for one polarisation and positive for another, and that is the widest of several such stretches. But to count as hyperbolic it has to be larger in size than ε₂ in both, and no such range is 0.05 eV wide. Within that stretch it comes nearest at 0.72 eV, where ε is −14 + 21i across c and 14 + 22i along c."]}, "run_times": {"this_property": ["r²SCAN single point with independent-particle optics (4 atoms, 2,352 k-points, 1,176-point k-mesh for the optics, 70 bands, k·p interpolation between the k-points, spin-polarised): 1.8 min on 4 vCPUs (AMD EPYC)."]}}